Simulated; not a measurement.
{"formula": "Fe8Co2Si", "space_group": "C2/m", "property": "magnetic moments under pressure", "method": {"name": "r²SCAN, from cells of slightly less and more volume with the shape and atoms relaxed, at 0 K", "program": "dft", "known_error": "In our tests of r²SCAN on three strongly magnetic metals, the net moment's fall with pressure was within 12% of the measured one in two of them, but three times too small in YFe₂, and in 29 crystals whose d ln m/d ln V was 1 or more, another meta-GGA found no magnetic order in half, and typically differed by a factor of two in the rest."}, "notes": ["The remaining notes are on the crystal's structure and ground state.", "r²SCAN puts the magnetic metals Cr, Fe and Co too low in energy beside many of their compounds, so one that has been made can seem unstable, most of all where that element is among its competing phases.", "r²SCAN can give a metal moments that are too large, or that the real one lacks, and can choose the wrong order."], "structure": {"cell": {"a": 14.345, "b": 2.881, "c": 6.323, "beta": 105.11}, "sites": [["Fe", "4i", 0.0914, 0, 0.4516], ["Fe", "4i", 0.1797, 0, 0.9053], ["Fe", "4i", 0.361, 0, 0.8167], ["Fe", "4i", 0.456, 0, 0.2734], ["Co", "4i", 0.2726, 0, 0.3642], ["Si", "2a", 0, 0, 0]], "relaxed_in": "r²SCAN", "starting_structure": "a calculated one from the Alexandria database"}, "values": {"log_moment_slope_with_log_volume": 0.6, "hydrostatic_bulk_modulus_GPa": 180}, "ground_state": {"method": "r²SCAN", "program": "dft", "energy_above_hull_meV_per_atom": 53, "magnetic_order": "ferromagnetic"}, "notes_on_the_results": {"notes": ["With 2% less and more volume (steps of 0.02 in ln V), and the shape and atoms relaxed, in the same magnetic order, the pressure changes by +3.76 and −3.44 GPa, which is a bulk modulus of 180 GPa. Each 1% of volume changes a by 0.33%, b by 0.36% and c by 0.32%, and the angles too.", "The integral of the spin density's size, which is 2.48 μB per atom, changes by −1.22% when squeezed and by +1.18% when stretched, so d ln m/d ln V is 0.60. The net moment changes by −0.267 and +0.255 μB per formula unit."]}, "run_times": {"this_property": ["r²SCAN relaxation in a fixed cell, 9 runs (11 atoms, 756 k-points, spin-polarised): from 41 s (2 steps) to 74 s (4 steps) on 16 vCPUs, summing to 7.9 min."]}}